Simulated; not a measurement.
{"formula": "RbMnF4·H2O", "space_group": "C2/c", "property": "band gap and magnetic moments under pressure", "method": {"name": "r²SCAN+U (U = 1.7 eV on Mn), from cells of slightly less and more volume with the shape and atoms relaxed, at 0 K", "program": "dft", "known_error": "In our tests of r²SCAN on nine mostly stiff crystals without moments, the gap's dE/d ln V was on average 1.0 eV from the measured one and its dE/dP 7 meV per GPa, though a soft crystal's error per GPa can be many times that, and those tests say nothing of a magnet's slopes."}, "notes": ["The remaining notes are on the crystal's structure and ground state.", "In our tests on five chlorides and bromides, the gap in r²SCAN with a U was up to 1.5 eV too narrow. We have tested no fluoride, whose gap may be several eV too narrow.", "r²SCAN+U can choose the wrong magnetic order, or give one to a crystal that really has none."], "caution": "Some of these results are doubtful; see the notes after them.", "values": {"gap_slope_with_pressure_meV_per_GPa": -68.4, "gap_slope_with_log_volume_eV": 1.55, "least_direct_gap_slope_with_log_volume_eV": null, "log_moment_slope_with_log_volume": 0.08, "hydrostatic_bulk_modulus_GPa": 22.6}, "structure": {"cell": {"a": 13.771, "b": 6.502, "c": 10.484, "beta": 103.27}, "sites": [["Rb", "8f", 0.0787, 0.2409, 0.4355], ["Mn", "4c", 0.25, 0.25, 0], ["Mn", "4e", 0, 0.7459, 0.25], ["O", "8f", 0.2365, 0.3232, 0.198], ["H", "8f", 0.1819, 0.4174, 0.2008], ["H", "8f", 0.2039, 0.1127, 0.7486], ["F", "8f", 0.0701, 0.4578, 0.6853], ["F", "8f", 0.073, 0.0518, 0.6899], ["F", "8f", 0.1046, 0.2457, 0.9383], ["F", "8f", 0.2503, 0.0216, 0.5381]], "relaxed_in": "r²SCAN+U (U = 1.7 eV on Mn)", "starting_structure": "a calculated one from the Materials Project"}, "ground_state": {"method": "r²SCAN+U", "program": "dft", "energy_above_hull_meV_per_atom": 0, "band_gap_eV": 2.12, "magnetic_order": "ferrimagnetic"}, "notes_on_the_results": {"notes": ["With 2% less and more volume (steps of 0.02 in ln V), and the shape and atoms relaxed, in the same magnetic order, the pressure changes by +0.48 and −0.42 GPa, which is a bulk modulus of 22.6 GPa. Each 1% of volume changes a by 0.20%, b by 0.35% and c by 0.55%, and the angles too.", "The r²SCAN+U gap changes by −28 meV when squeezed and by +34 meV when stretched, so dE/d ln V is 1.55 eV and dE/dP is −68.4 meV per GPa.", "The least direct gap changes by −17 meV when squeezed and by +26 meV when stretched. Those make no single slope. The squeezed side alone gives a dE/d ln V of 0.85 eV and the stretched side 1.29, and neither counts as a result.", "The integral of the spin density's size, which is 0.46 μB per atom, changes by −0.15% when squeezed and by +0.15% when stretched, so d ln m/d ln V is 0.08.", "The remaining notes are on the crystal's structure and ground state.", "Its opposed Mn moments are equal, as in an antiferromagnet, and it counts as ferrimagnetic only because no symmetry relates their sites."]}, "run_times": {"this_property": ["r²SCAN+U relaxation in a fixed cell, 9 runs (36 atoms, 100 k-points, spin-polarised): from 50 s (3 steps) to 1.8 min (8 steps) on 16 vCPUs (AMD EPYC), summing to 12 min.", "r²SCAN+U single point with band energies, 3 runs (36 atoms, 100 k-points, bands at 34 k-points, spin-polarised): 37 to 38 s each on 16 vCPUs (AMD EPYC), summing to 1.9 min.", "Together these used 3.7 vCPU-hours."]}}